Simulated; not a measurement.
{"material": "amorphous SiO₂/largely crystalline HfO₂ with an oxide layer of 50% In and 50% Li, at 3.6×10¹⁴ cations/cm²", "family": "thinner and thicker dipole layers between amorphous silica and largely crystalline hafnia", "design": {"dopant": "Li", "codopant": "In", "share": 50, "cations": 4}, "added_cations_1e14_per_cm2": {"In": 1.81, "Li": 1.81}, "method": "Learned potentials made this structure. NEP89 quenched the two films, and PET-MAD relaxed them, and then, with every mass set to 25 u, melted the middle of the stack at 5000 K, held it at 3200 K for 4.5 ps, cooled it to 1400 K in 9 ps and then to 100 K, and relaxed it. r²SCAN at 500 eV (PAW, Γ point, dipole correction) then relaxed it for up to 12 steps, towards 0.12 eV/Å. Atoms tagged 0 stayed where the potentials put them, and those tagged 2 moved as one body. The undoped stacks' and crystalline oxides' values were calculated beforehand in the DFT code, with the same PAW files. A threshold shift is the vacuum step of a blank, which is the same stack with a layer of HfO₂, less this stack's. The blank's layer has as many cations as this one. What HSE06 adds to the blank is taken from a blank with eight. No cell was tested for whether bonds still join the silica to the hafnia.", "check_against_measurements": "At this dose the method failed its check. With La, Al and Y, mean shifts from the blank were 0.165 V off, where predicting no shift gives 0.166, though the three came out in the measured order. From the stack with no layer, which wasn't the check's zero, they were 0.05 V off. The measured values were interpolated or scaled from other doses, and the other elements and quantities are unchecked at this one. No measured shift was compared for In. No measured shift was compared for Li.", "limits": "There is no silicon channel, gate metal or fixed charge, and the layer was put at the interface by hand. The potentials have no explicit long-range electrostatics. PET-MAD's energies favour large dipoles more than r²SCAN's do, so it probably exaggerates differences between layers. The slab's free faces can set its gap. The melt's height is fixed by an assumed volume for each oxide, which the added thickness mostly repeats.", "note": "This is one small glass. Its step scatters from glass to glass by 0.6 to 1.2 V, depending on the layer, so only the mean of many is a prediction. A state's shares are as the DFT code divides it among the atoms, and another division would give other shares.", "zero_of_the_shifts": "The blank only adds HfO₂ to HfO₂, which should shift nothing, yet its vacuum step lies 0.21 ± 0.05 V from that of the stack with no layer, for an unknown cause. So the zero of these shifts is unsure by about that much, and those from the blank were mostly more negative than the measured ones.", "threshold_shift_of_all_cells_V": {"mean": -0.477, "standard_error": 0.083, "cells": 128, "mean_from_the_stack_with_no_layer": -0.264}, "r2SCAN": {"vacuum_step_hafnia_less_silica_eV": -2.273, "slab_gap_eV": 3.398, "highest_filled_state_shares": {"O": 0.96, "Si": 0.01, "Hf": 0.02, "In": 0.01, "Li": 0.0}, "lowest_empty_state_shares": {"O": 0.41, "Si": 0.0, "Hf": 0.59, "In": 0.0, "Li": 0.0}, "threshold_shift_V": 1.044, "largest_force_left_eV_per_angstrom": 1.03, "dopants": {"In": {"effective_coordination_number": 5.21, "oxygen_bond_angstrom": 2.185, "share_of_its_oxygens_on_Si": 0.42, "share_of_its_oxygens_on_Hf": 0.67}, "Li": {"effective_coordination_number": 2.88, "oxygen_bond_angstrom": 1.96, "share_of_its_oxygens_on_Si": 0.4, "share_of_its_oxygens_on_Hf": 1.0}}, "Si_O_Si_bridges": 45, "oxygens_on_one_Si": 7, "O_O_bonds": 0}, "structure_from_the_learned_potentials": {"cell_angstrom": [10.5, 10.5, 27.0], "elements": "O Si Si O O O Si O O O O Si O Si Si O Si Si O O O Si Si O O O O O O O O O Si O O O Si Si O O O Si O O O O Si O Si O Si O O O O Si O O Si Si O O Si Si O O Si O Si O O O Hf O O Hf O O Hf O O O Hf Hf Hf O O Hf O O Hf O O Hf O O O Hf O O O O O O Hf Hf O O O O O O O O O O O Hf Hf O O O O O O Hf Hf O O Hf O O Hf Hf Hf O O O O Hf O Hf Hf Hf In O Li Li O In O O", "tags": "11011110011110101111101110110111100101000000001100000110011111001001000012212211222112212211122211111112211121121222122111212212221122222111122111111111", "positions_angstrom": [[1.416, 2.304, 9.209], [1.663, 7.927, 9.254], [0.545, 3.571, 8.708], [8.831, 3.93, 13.673], [0.094, 4.586, 9.885], [7.06, 2.791, 12.128], [4.047, 2.233, 11.32], [4.433, 6.752, 5.121], [5.133, 9.379, 5.617], [8.379, 9.723, 10.81], [4.872, 5.552, 9.338], [10.012, 6.033, 10.415], [9.39, 1.609, 12.637], [8.955, 9.348, 6.758], [4.83, 0.164, 13.186], [5.259, 4.156, 5.177], [6.151, 6.727, 13.11], [6.813, 9.294, 11.395], [1.631, 8.45, 13.008], [4.734, 1.427, 10.05], [6.452, 5.331, 12.334], [8.358, 6.497, 8.011], [2.303, 9.34, 11.87], [4.669, 3.717, 11.278], [2.41, 2.15, 11.354], [4.256, 7.725, 7.558], [8.683, 6.409, 9.58], [9.886, 5.963, 11.996], [6.817, 6.023, 7.935], [4.548, 1.685, 12.742], [6.638, 7.803, 11.949], [6.336, 10.244, 12.634], [5.839, 0.501, 9.305], [9.848, 2.943, 7.734], [9.446, 10.3, 7.972], [3.775, 9.811, 12.279], [4.066, 5.213, 5.555], [1.118, 1.444, 10.585], [5.896, 3.523, 7.587], [5.955, 1.586, 5.662], [10.474, 4.151, 5.444], [6.244, 3.152, 6.041], [1.408, 8.662, 7.795], [2.59, 8.597, 5.554], [10.284, 9.016, 5.832], [8.441, 7.936, 7.331], [6.273, 4.012, 11.446], [10.027, 1.157, 10.148], [6.064, 0.06, 6.275], [7.864, 3.404, 5.855], [1.165, 8.214, 6.262], [2.559, 4.74, 5.107], [1.379, 4.453, 7.611], [7.404, 1.046, 9.261], [1.164, 0.056, 11.543], [1.242, 4.994, 6.059], [0.971, 6.608, 6.09], [2.484, 6.553, 9.08], [8.207, 2.5, 13.264], [8.833, 0.295, 9.482], [5.905, 9.571, 10.084], [6.9, 4.142, 9.939], [9.262, 3.897, 6.519], [3.867, 6.323, 8.348], [2.472, 8.836, 10.313], [5.434, 0.229, 7.775], [4.122, 8.143, 5.96], [0.376, 7.382, 10.054], [6.134, 4.733, 8.649], [9.126, 5.378, 7.161], [7.634, 10.082, 6.118], [3.843, 5.244, 7.154], [4.098, 1.08, 16.432], [5.666, 7.662, 20.076], [5.664, 10.386, 19.882], [0.136, 1.087, 16.418], [9.165, 7.662, 20.074], [7.417, 5.176, 21.837], [0.411, 8.406, 15.034], [7.265, 3.116, 17.958], [9.168, 10.385, 19.883], [0.414, 2.735, 21.887], [9.165, 3.883, 21.464], [8.971, 4.343, 17.681], [7.404, 1.657, 16.456], [3.914, 5.177, 21.837], [9.163, 2.412, 20.074], [9.121, 5.826, 13.934], [3.914, 7.985, 21.889], [7.415, 2.734, 21.893], [9.371, 8.935, 18.006], [0.699, 9.606, 17.051], [4.683, 6.85, 13.733], [9.166, 9.132, 21.466], [0.416, 7.984, 21.889], [0.416, 10.427, 21.84], [0.425, 6.34, 14.604], [2.045, 3.189, 17.964], [8.704, 5.359, 16.001], [5.725, 5.498, 16.465], [7.65, 5.953, 18.258], [0.404, 7.465, 18.379], [3.954, 7.436, 18.314], [0.414, 5.177, 21.837], [2.166, 3.882, 21.464], [7.357, 6.909, 16.514], [9.208, 7.993, 16.234], [7.53, 1.693, 14.502], [7.415, 10.425, 21.84], [4.514, 0.083, 14.743], [8.81, 0.214, 17.082], [9.167, 5.136, 19.88], [5.987, 0.334, 17.19], [2.166, 10.385, 19.882], [5.666, 5.136, 19.881], [5.666, 2.411, 20.077], [7.414, 8.473, 18.133], [5.666, 3.883, 21.464], [7.415, 6.547, 20.364], [2.237, 7.545, 16.127], [0.278, 10.458, 14.69], [0.587, 1.619, 18.339], [2.166, 2.411, 20.075], [0.481, 4.437, 17.676], [3.915, 2.735, 21.89], [3.915, 1.296, 20.365], [5.276, 3.958, 17.642], [7.416, 7.984, 21.891], [2.164, 5.136, 19.881], [2.166, 9.132, 21.465], [9.303, 2.63, 16.425], [5.675, 8.108, 16.268], [0.414, 6.546, 20.363], [5.666, 9.133, 21.466], [0.414, 1.296, 20.364], [2.165, 7.663, 20.073], [3.915, 10.426, 21.841], [3.925, 2.178, 18.305], [3.584, 9.916, 17.527], [2.19, 8.444, 17.971], [5.424, 2.63, 16.158], [7.414, 1.297, 20.366], [3.915, 6.547, 20.363], [5.447, 9.03, 18.007], [4.152, 6.727, 15.759], [7.292, 6.745, 14.299], [1.007, 5.808, 16.42], [1.013, 6.727, 12.779], [9.5, 8.318, 13.564], [9.749, 10.17, 12.812], [2.133, 1.949, 16.298], [3.362, 4.56, 17.249]]}, "structure_after_r2SCAN": {"cell_angstrom": [10.5, 10.5, 27.0], "elements": "O Si Si O O O Si O O O O Si O Si Si O Si Si O O O Si Si O O O O O O O O O Si O O O Si Si O O O Si O O O O Si O Si O Si O O O O Si O O Si Si O O Si Si O O Si O Si O O O Hf O O Hf O O Hf O O O Hf Hf Hf O O Hf O O Hf O O Hf O O O Hf O O O O O O Hf Hf O O O O O O O O O O O Hf Hf O O O O O O Hf Hf O O Hf O O Hf Hf Hf O O O O Hf O Hf Hf Hf In O Li Li O In O O", "tags": "11011110011110101111101110110111100101000000001100000110011111001001000012212211222112212211122211111112211121121222122111212212221122222111122111111111", "positions_angstrom": [[1.38, 2.498, 9.53], [1.742, 7.986, 9.214], [0.545, 3.571, 8.708], [9.488, 4.05, 13.514], [0.049, 4.693, 9.768], [7.759, 2.819, 11.9], [4.287, 2.215, 11.398], [4.433, 6.752, 5.121], [5.133, 9.379, 5.617], [8.537, 9.655, 10.774], [4.866, 5.524, 9.346], [10.119, 6.165, 10.287], [10.396, 1.968, 12.188], [8.955, 9.348, 6.758], [5.121, 0.105, 13.058], [5.259, 4.156, 5.177], [6.584, 6.622, 13.065], [7.011, 9.194, 11.3], [2.142, 8.379, 12.84], [4.897, 1.38, 10.107], [6.933, 5.226, 12.313], [8.358, 6.497, 8.011], [2.578, 9.418, 11.705], [5.076, 3.636, 11.367], [2.676, 2.175, 11.486], [4.256, 7.725, 7.558], [8.698, 6.494, 9.589], [10.293, 6.086, 11.861], [6.817, 6.023, 7.935], [4.912, 1.685, 12.808], [6.83, 7.71, 11.852], [6.612, 10.166, 12.553], [5.941, 0.448, 9.294], [9.848, 2.943, 7.734], [9.446, 10.3, 7.972], [4.057, 9.897, 12.072], [4.066, 5.213, 5.555], [1.111, 1.62, 10.918], [5.896, 3.523, 7.587], [5.955, 1.586, 5.662], [10.474, 4.151, 5.444], [6.244, 3.152, 6.041], [1.408, 8.662, 7.795], [2.59, 8.597, 5.554], [10.284, 9.016, 5.832], [8.441, 7.936, 7.331], [6.678, 3.948, 11.385], [10.169, 0.988, 10.137], [6.064, 0.06, 6.275], [7.864, 3.404, 5.855], [1.165, 8.214, 6.262], [2.559, 4.74, 5.107], [1.379, 4.453, 7.611], [7.492, 1.007, 9.276], [1.395, 0.071, 11.586], [1.242, 4.994, 6.059], [0.971, 6.608, 6.09], [2.497, 6.559, 9.106], [9.056, 2.689, 12.871], [8.936, 0.253, 9.48], [6.058, 9.488, 10.024], [7.069, 4.158, 9.828], [9.262, 3.897, 6.519], [3.867, 6.323, 8.348], [2.658, 8.892, 10.175], [5.434, 0.229, 7.775], [4.122, 8.143, 5.96], [0.386, 7.554, 9.924], [6.134, 4.733, 8.649], [9.126, 5.378, 7.161], [7.634, 10.082, 6.118], [3.843, 5.244, 7.154], [4.871, 1.152, 16.155], [6.482, 7.789, 19.777], [6.481, 10.512, 19.583], [0.958, 1.206, 16.123], [9.982, 7.788, 19.775], [8.234, 5.302, 21.538], [1.119, 8.504, 14.714], [8.104, 3.064, 17.669], [9.984, 10.512, 19.584], [1.231, 2.862, 21.588], [9.982, 4.01, 21.165], [9.762, 4.403, 17.427], [8.252, 1.69, 16.043], [4.731, 5.303, 21.538], [9.98, 2.538, 19.775], [9.719, 6.001, 13.763], [4.731, 8.111, 21.59], [8.231, 2.861, 21.593], [10.149, 9.038, 17.725], [1.476, 9.744, 16.78], [5.159, 6.628, 13.79], [9.983, 9.259, 21.167], [1.232, 8.111, 21.59], [1.232, 10.553, 21.54], [1.058, 6.436, 14.365], [2.84, 3.347, 17.658], [9.453, 5.44, 15.802], [6.622, 5.447, 16.322], [8.459, 6.03, 18.032], [1.196, 7.574, 18.101], [4.711, 7.498, 18.017], [1.231, 5.303, 21.538], [2.982, 4.009, 21.164], [8.092, 6.987, 16.308], [9.959, 8.039, 16.025], [8.665, 1.535, 13.984], [8.232, 10.552, 21.54], [4.864, -0.114, 14.62], [9.589, 0.324, 16.788], [9.983, 5.262, 19.58], [6.796, 0.364, 16.772], [2.982, 10.512, 19.583], [6.482, 5.263, 19.582], [6.482, 2.538, 19.778], [8.186, 8.577, 17.874], [6.482, 4.009, 21.165], [8.231, 6.674, 20.064], [2.919, 7.618, 15.9], [0.885, 10.578, 14.416], [1.381, 1.793, 18.046], [2.982, 2.537, 19.775], [1.267, 4.552, 17.386], [4.732, 2.862, 21.591], [4.731, 1.422, 20.066], [6.161, 3.9, 17.41], [8.232, 8.111, 21.592], [2.981, 5.263, 19.582], [2.982, 9.259, 21.166], [10.086, 2.721, 16.071], [6.342, 8.055, 16.072], [1.231, 6.673, 20.064], [6.483, 9.259, 21.167], [1.23, 1.423, 20.065], [2.981, 7.789, 19.774], [4.732, 10.553, 21.541], [4.743, 2.326, 17.995], [4.379, 10.067, 17.354], [2.956, 8.572, 17.675], [6.289, 2.638, 15.813], [8.231, 1.423, 20.066], [4.731, 6.674, 20.064], [6.231, 9.133, 17.7], [4.789, 6.466, 15.835], [7.845, 6.784, 14.131], [1.533, 6.065, 16.212], [1.746, 6.57, 12.588], [10.004, 8.444, 13.46], [9.977, 10.362, 12.807], [2.929, 2.077, 16.018], [4.225, 4.692, 16.921]]}, "run_times": ["melt and quench of 2 cells with the learned potential PET-MAD, 64 runs (152 atoms): 3,425 to 6,943 s each on 4 vCPUs (AMD EPYC, Intel Xeon).", "r²SCAN relaxation, 128 runs (152 atoms): 103 to 882 s each on 16 vCPUs (AMD EPYC, Intel Xeon).", "HSE06 single point, 4 runs (152 atoms): 341 to 690 s each on 16 vCPUs (AMD EPYC, Intel Xeon)."]}